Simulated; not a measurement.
{"formula": "Ca2Co12P7", "space_group": "P-6", "property": "vacancy", "of": {"defect": "Ca vacancy", "site": ["Ca", "1a", 0, 0, 0], "charge": 0}, "method": {"name": "r²SCAN supercell, relaxed in a fixed cell", "program": "dft", "known_error": "In 25 pure metals the vacancy's energy was 0.3 eV from the measured one on average and up to 1.1 eV off; no alloy or metallic compound was checked, and of magnetic compounds only two oxides, whose O vacancies were 0.3 and 0.9 eV too high."}, "notes": ["It is in a ferromagnetic supercell of 63 atoms that repeats every 9.6 Å.", "In the compound the chemical potential of Ca is at most its element's, and wherever it is lower, the vacancy costs less by as much.", "An element's sites are numbered in the order in which the structure lists them.", "The remaining notes are on the crystal's structure and ground state.", "r²SCAN can give a metal moments that are too large, or that the real one lacks, and can choose the wrong order."], "structure": {"cell": {"a": 8.929, "c": 3.592}, "sites": [["Ca", "1a", 0, 0, 0], ["Ca", "1d", "1/3", "2/3", 0.5], ["Co", "3j", 0.093, 0.391, 0], ["Co", "3j", 0.3938, 0.2166, 0], ["Co", "3k", 0.0505, 0.7647, 0.5], ["Co", "3k", 0.5476, 0.1246, 0.5], ["P", "1e", "2/3", "1/3", 0], ["P", "3j", 0.0794, 0.6347, 0], ["P", "3k", 0.264, 0.0428, 0.5]], "relaxed_in": "r²SCAN", "starting_structure": "a measured one from the Crystallography Open Database"}, "values": {"formation_energy_with_its_atom_put_in_its_element_eV": 2.9, "the_same_with_no_atom_moved_eV": 3.04, "element_as": "fcc Ca (space group Fm-3m)", "change_of_net_moment_muB": -1.2}, "ground_state": {"method": "r²SCAN", "program": "dft", "energy_above_hull_meV_per_atom": 0, "magnetic_order": "ferromagnetic"}, "notes_on_the_results": {"notes": ["Of the sites that DFT relaxed, the cheapest is Ca1.", "Relaxing moves the nearest atoms: 6 P by 0.06 Å inwards; 12 Co by 0.02 Å inwards.", "A learned potential (PET-OMat) gave DFT its first guesses, and found no other low minimum by pushing the atoms around this vacancy. Also relaxed: Ca2, 0.09 eV higher (its largest move is P's 0.10 Å)."]}, "run_times": {"this_property": ["The learned potential PET-OMat, relaxations of a supercell with a vacancy (62 atoms, 2 defect positions): 36 s on 16 vCPUs (AMD EPYC).", "r²SCAN relaxation in a fixed cell, 3 runs (3×3×3 k-mesh, spin-polarised): from 76 s (62 atoms, 4 steps) to 3.0 min (63 atoms, 4 steps) on 16 vCPUs (AMD EPYC), summing to 5.7 min.", "r²SCAN single point, 5 runs (spin-polarised): from 51 s (62 atoms, 3×3×3 k-mesh) to 5.1 min (62 atoms, 6×6×6 k-mesh) on 16 vCPUs (AMD EPYC), summing to 13 min.", "r²SCAN single point (21 atoms, 81 k-points, spin-polarised): 48 s on 4 vCPUs (AMD EPYC).", "Together these used 5.1 vCPU-hours.", "Its runs, timed or not, include those on the perfect crystal, but not any shared ones behind its element's energy."]}}